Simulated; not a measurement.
{"formula": "Mn2Pd3O8", "space_group": "C2/m", "property": "magnetic ground state among collinear orders", "method": {"name": "r²SCAN+U (U = 1.7 eV on Mn)", "program": "dft", "known_error": "On oxides and halides with a U in our tests, it told rightly whether a magnet has a net moment or is an antiferromagnet in 158 of 184, missed measured ordered moments by 0.3 μB on average, and gave an order to 10 of 11 that really have none. Its competing phases and elements may have used any of our builds. Put on one zero, their energies agreed within 0.13 meV per atom in nine of ten, but about one magnetic run in fifty ended in another state."}, "notes": ["The moments are spins alone, and a site's is that within a sphere whose radius is about 0.4 of its atom's shortest bond.", "A label such as O3 counts that element's sites, in the structure's order.", "In our tests on oxides of divalent Mn or Ni, the gap in r²SCAN with a U was mostly too narrow, by up to 1.8 eV."], "caution": "Some of these results are doubtful; see the notes after them.", "values": {"magnetic_order": "antiferromagnetic", "kind_of_order_is_decided_in_this_method": true, "net_moment_μB_per_formula_unit": 0.0, "site_moments_μB": {"Mn": [4.0, -4.0], "O3": [0.03, -0.03]}, "list_of_orders": [{"order": "the ground state's order (spins opposed in all of the Mn–Mn pairs at 3.40 Å, all at 4.12 Å, all at 4.91 Å and all at 6.30 Å)", "energy_meV_per_magnetic_atom": -26}, {"order": "spins opposed in all of the Mn–Mn pairs at 3.40 Å, all at 4.12 Å, none at 4.91 Å and none at 6.30 Å", "energy_meV_per_magnetic_atom": -24}, {"order": "spins opposed in all of the Mn–Mn pairs at 3.40 Å, half at 4.12 Å, half at 4.91 Å and all at 6.30 Å", "energy_meV_per_magnetic_atom": -22}, {"order": "spins opposed in all of the Mn–Mn pairs at 3.40 Å, half at 4.12 Å, half at 4.91 Å and none at 6.30 Å", "energy_meV_per_magnetic_atom": -21}, {"order": "parallel spins", "energy_meV_per_magnetic_atom": 0}]}, "structure": {"cell": {"a": 10.185, "b": 5.988, "c": 5.169, "beta": 104.13}, "sites": [["Mn", "4i", 0.2918, 0, 0.8887], ["Pd", "2a", 0, 0, 0], ["Pd", "4h", 0, 0.2523, 0.5], ["O", "4i", 0.1034, 0, 0.3825], ["O", "4i", 0.3948, 0, 0.6021], ["O", "8j", 0.1186, 0.2267, 0.8742]], "relaxed_in": "r²SCAN+U (U = 1.7 eV on Mn)", "starting_structure": "a calculated one from the Alexandria database"}, "ground_state": {"method": "r²SCAN+U", "program": "dft", "energy_above_hull_meV_per_atom": 116}, "notes_on_the_results": {"notes": ["By their coarse meshes of k-points, the list's energies can be several meV off.", "Spins are opposed in all of the Mn–Mn pairs at 3.39 Å and in all at 4.11 Å. The spins form alternating (110) layers, 2.1 to 3.0 Å apart.", "This is the lowest state found from 14 collinear starts. The list's distances and energies, per Mn, are from rougher runs with fewer k-points, on the structure relaxed from parallel spins. With the two compared states relaxed and with the full k-points, this state lies 27 meV per Mn below parallel spins. The list leaves out further states, from −18.4 up."]}}